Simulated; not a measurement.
{"formula": "CdZnO2", "space_group": "Pmn2_1", "property": "Seebeck coefficient against doping and temperature", "of": {"carriers": "electrons"}, "method": {"name": "Boltzmann equation at a constant relaxation time, on r²SCAN's bands with spin–orbit coupling", "program": "The DFT code and BoltzTraP2 26.3.1", "known_error": "In our tests on 18 doped crystals with gaps under 1 eV in r²SCAN, it missed 76 measured coefficients by 24 μV/K in the median, and nine in ten by under 100."}, "notes": ["BoltzTraP2 interpolated the bands from 217 k-points that symmetry leaves distinct, and misses further points near the edges by about 2 meV.", "The undoped values hang on the gap, and the coefficient above all on the assumption that electrons and holes have the same relaxation time. At 300 K they hold only for a perfect crystal, since a real one's defects can outnumber so few carriers.", "Each mass is that of one parabolic band with as many electrons and the same conductivity or Seebeck coefficient. Those are of the electrons alone, and count the undoped crystal's own among them.", "The values without an axis are for grains of all orientations side by side.", "While one sign of carrier conducts, the coefficient depends on how the relaxation time changes with energy, and not on its length. The second set of values has scattering in proportion to the density of states, which in doped crystals missed measurements by more, nearly always falling short, and sometimes had the wrong sign.", "The highest power factor is sought among the dopings of 10¹⁷ to 10²¹ per cm³ that give the coefficient the carriers' own sign, and leave the Fermi level within 0.5 eV of the gap.", "Doping only moves the Fermi level in the static crystal's bands, which is crude at 10²¹ per cm³. Phonon drag and polarons are left out, and whether the crystal can be so doped or so heated isn't calculated.", "The remaining notes are on the crystal's structure and ground state.", "The gap of an oxide of Zn, Cd, In or tetravalent Sn in r²SCAN is often half the real one."], "caution": "Some of these results are doubtful; see the notes after them.", "structure": {"cell": {"a": 3.366, "b": 6.925, "c": 4.734}, "sites": [["Cd", "2a", 0, 0.1399, 0], ["Zn", "2a", 0, 0.6143, 0.0076], ["O", "2a", 0, 0.3991, 0.7321], ["O", "2a", 0, 0.8571, 0.7968]], "relaxed_in": "r²SCAN", "starting_structure": "a calculated one from the Alexandria database"}, "values": {"net_doping_per_cm3": [1e+18, 1e+19, 1e+20, 1e+21], "seebeck_coefficient_microvolt_per_K": {"300 K": [-205, -74, -26, null], "600 K": [-249, -138, -52, null], "900 K": [-167, -165, -77, null]}, "seebeck_coefficient_with_scattering_by_density_of_states_microvolt_per_K": {"300 K": [-145, -29, -4, null], "600 K": [-201, -71, -10, null], "900 K": [-148, -101, -19, null]}, "seebeck_coefficient_by_axis_microvolt_per_K": {"a": {"300 K": [-206, -74, -26, null], "600 K": [-250, -139, -52, null], "900 K": [-164, -165, -78, null]}, "b": {"300 K": [-205, -73, -26, null], "600 K": [-248, -138, -52, null], "900 K": [-169, -166, -77, null]}, "c": {"300 K": [-204, -73, -26, null], "600 K": [-249, -137, -52, null], "900 K": [-168, -165, -77, null]}}, "conductivity_over_relaxation_time_1e18_per_ohm_m_s": {"300 K": [0.24, 1.9, 11, null], "600 K": [0.3, 1.7, 11, null], "900 K": [1.0, 1.9, 11, null]}, "conductivity_over_relaxation_time_by_axis_1e18_per_ohm_m_s": {"a": {"300 K": [0.22, 1.7, 10, null], "600 K": [0.27, 1.6, 10, null], "900 K": [0.96, 1.7, 9.8, null]}, "b": {"300 K": [0.26, 2.0, 12, null], "600 K": [0.32, 1.8, 11, null], "900 K": [1.1, 2.0, 11, null]}, "c": {"300 K": [0.25, 1.9, 11, null], "600 K": [0.31, 1.8, 11, null], "900 K": [1.1, 1.9, 11, null]}}, "undoped_seebeck_coefficient_microvolt_per_K": {"300 K": -522, "600 K": -244, "900 K": -163}, "undoped_seebeck_coefficient_with_scattering_by_density_of_states_microvolt_per_K": {"300 K": -556, "600 K": -245, "900 K": -153}, "undoped_seebeck_coefficient_by_axis_microvolt_per_K": {"a": {"300 K": -536, "600 K": -246, "900 K": -159}, "b": {"300 K": -510, "600 K": -241, "900 K": -165}, "c": {"300 K": -523, "600 K": -246, "900 K": -164}}, "undoped_conductivity_over_relaxation_time_1e18_per_ohm_m_s": {"300 K": 0.0018, "600 K": 0.18, "900 K": 0.98}, "undoped_conductivity_over_relaxation_time_by_axis_1e18_per_ohm_m_s": {"a": {"300 K": 0.0016, "600 K": 0.17, "900 K": 0.9}, "b": {"300 K": 0.0019, "600 K": 0.19, "900 K": 1.0}, "c": {"300 K": 0.0019, "600 K": 0.19, "900 K": 1.0}}, "undoped_carriers_of_each_sign_per_cm3": {"300 K": 6800000000000000.0, "600 K": 8.4e+17, "900 K": 5.5e+18}, "fermi_level_above_the_conduction_band_bottom_eV": {"300 K": [0.02, 0.14, 0.45, null], "600 K": [-0.02, 0.11, 0.44, null], "900 K": [0.02, 0.09, 0.42, null]}, "conductivity_mass_in_electron_masses": {"300 K": [0.12, 0.15, 0.26, null], "600 K": [0.14, 0.16, 0.26, null], "900 K": [0.17, 0.18, 0.27, null]}, "seebeck_mass_in_electron_masses": {"300 K": [0.1, 0.12, 0.19, null], "600 K": [0.11, 0.13, 0.19, null], "900 K": [0.13, 0.14, 0.19, null]}, "highest_power_factor_over_relaxation_time_1e10_W_per_m_K2_s": {"300 K": 1.1, "600 K": 3.3, "900 K": 6.4}, "doping_at_that_power_factor_per_cm3": {"300 K": 3e+18, "600 K": 1e+19, "900 K": 5e+19}, "seebeck_coefficient_at_that_power_factor_microvolt_per_K": {"300 K": -130, "600 K": -121, "900 K": -102}, "gap_of_these_bands_eV": 0.36}, "ground_state": {"method": "r²SCAN", "program": "dft", "energy_above_hull_meV_per_atom": 66, "magnetic_order": "none"}, "notes_on_the_results": {"notes": ["The undoped crystal's own electrons and holes change the coefficient by 10 μV/K or more up to 10¹⁸ per cm³ at 600 K and up to 10¹⁹ at 900 K, and the second set's often at heavier doping and lower temperature too. Those values hang on the gap, and on giving electrons and holes the same relaxation time. r²SCAN usually makes a gap too narrow. HSE06 gives these bands a gap of 1.47 eV.", "The bands have a gap of 0.36 eV, against a gap of 0.38 eV without spin–orbit coupling.", "Within 0.3 eV of their bottom, the conduction bands have minima at Γ (one valley).", "A null Seebeck coefficient at one doping is where the Fermi level would lie over 0.5 eV beyond the gap, which wasn't calculated.", "The remaining notes are on the crystal's structure and ground state.", "Another structure of this formula, one from Alexandria in space group Pna2_1, lies 25 meV per atom below the crystal."]}, "run_times": {"this_property": ["r²SCAN+SOC single point with band energies, 4 runs (8 atoms, 168 k-points): from 11 s (bands at 21 k-points) to 18 s (bands at 127 k-points) on 16 vCPUs (AMD EPYC), summing to 58 s.", "BoltzTraP2, band interpolation and Boltzmann transport (8 atoms, 18 bands, 217 irreducible k-points): 22 s on 4 vCPUs (AMD EPYC).", "BoltzTraP2, band interpolation and search for valleys (8 atoms, 18 bands, 217 irreducible k-points): 16 s on 4 vCPUs (AMD EPYC).", "Together these used 18 vCPU-minutes."]}}